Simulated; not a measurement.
{"formula": "MgInGa2", "space_group": "Pmmn", "property": "relaxed structure and formation energy", "method": {"name": "r²SCAN", "program": "dft", "known_error": "On alloys and other crystals with few anions or none in our tests, it missed measured formation enthalpies by 0.05 eV per atom and volumes by 1.5% on average. Its competing phases and elements may have used any of our builds. Put on one zero, their energies agreed within 0.13 meV per atom in nine of ten, but about one magnetic run in fifty ended in another state."}, "notes": ["The hull is built from a list of measured and predicted phases of these elements, in the same method. Most of those were relaxed by a learned potential and then loosely by DFT, which in a few left the potential's cell as it was.", "The states at the Fermi level are averaged over about 0.1 eV.", "A label such as Ga1 counts that element's sites, in the structure's order.", "The formation energy is relative to hcp Mg, tetragonal In and α-Ga.", "Our list of phases has no other structure of this formula, so none was compared."], "values": {"formation_energy_eV_per_atom": -0.008, "energy_above_hull_meV_per_atom": 109, "cohesive_energy_eV_per_atom": 2.45, "band_gap_eV": 0.0, "states_at_fermi_level_per_eV_per_atom": 0.38, "unenhanced_sommerfeld_coefficient_mJ_per_K2_per_mol_of_atoms": 0.89, "density_g_per_cm3": 5.66, "volume_Å3_per_atom": 20.42, "magnetic_order": "none", "dimensions_of_bonding": 3, "is_polar": false, "nearest_neighbours_Å": {"Mg–Ga": 2.9, "In–Ga": 3.1}, "neighbours": {"Mg": "9 Ga (1 at 2.90, 4 at 2.93 and 4 at 2.98 Å), 2 Mg at 3.13 Å and 1 In at 3.16 Å [cuboctahedron]", "In": "4 Ga at 3.10 Å, 6 In (2 at 3.13 and 4 at 3.32 Å) and 1 Mg at 3.16 Å", "Ga1": "4 Mg at 2.93 Å, 3 Ga (1 at 2.93 and 2 at 3.13 Å) and 4 In at 3.10 Å", "Ga2": "5 Mg (1 at 2.90 and 4 at 2.98 Å) and 7 Ga (4 at 2.91, 1 at 2.93 and 2 at 3.13 Å) [cuboctahedron]"}, "lowest_mixture_of_other_formulas": [{"formula": "Mg2Ga5", "space_group": "I4/mmm", "share_of_atoms": 0.583, "formation_energy_eV_per_atom": -0.137, "structure_is_from": "the Materials Project"}, {"formula": "MgInGa", "space_group": "F-43m", "share_of_atoms": 0.25, "formation_energy_eV_per_atom": -0.144, "structure_is_from": "Alexandria"}, {"formula": "In", "share_of_atoms": 0.167}], "energy_above_that_mixture_meV_per_atom": 109}, "structure": {"origin_choice": 2, "cell": {"a": 3.135, "b": 4.055, "c": 12.848}, "sites": [["Mg", "2a", 0.25, 0.25, 0.1718], ["In", "2a", 0.25, 0.25, 0.4181], ["Ga", "2a", 0.25, 0.25, 0.7181], ["Ga", "2a", 0.25, 0.25, 0.9462]], "relaxed_in": "r²SCAN", "before_relaxation": {"source": "a calculated one from the Alexandria database", "space_group": "Pmmn", "origin_choice": 2, "cell": {"a": 3.254, "b": 3.925, "c": 13.31}, "sites": [["Mg", "2a", 0.25, 0.25, 0.1695], ["In", "2a", 0.25, 0.25, 0.418], ["Ga", "2a", 0.25, 0.25, 0.7178], ["Ga", "2a", 0.25, 0.25, 0.948]]}}, "notes_on_the_results": {"notes": ["DFT reaches this structure both by itself and after a learned potential has taken the relaxation's first steps. No distortion of lower symmetry was looked for, except any that an order of spins or orbitals brings, so the crystal may be unstable against one.", "No moments survive from a start with parallel spins."]}, "run_times": {"relaxation_and_ground_state": ["The learned potential PET-MAD, first guess at the structure, which DFT may not use (8 atoms): 9 s on 4 vCPUs (Intel Xeon).", "r²SCAN single point, 5 runs (8 atoms): from 11 s (192 k-points, light settings) to 27 s (528 k-points) on 4 vCPUs (Intel Xeon), summing to 96 s.", "r²SCAN relaxation, 4 runs (8 atoms): from 9 s (252 k-points, 8 steps) to 27 s (224 k-points, 16 steps) on 16 vCPUs, summing to 60 s.", "r²SCAN relaxation (8 atoms, 84 k-points, 7 steps): 27 s on 4 vCPUs (Intel Xeon).", "r²SCAN single point with band energies (8 atoms, 252 k-points, bands at 267 k-points): 6 s on 16 vCPUs (AMD EPYC).", "Together these used 26 vCPU-minutes."]}}